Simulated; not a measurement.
{"film": "amorphous In–Ga–Zn oxide (In:Ga:Zn = 3:2:1)", "defect": "one added H", "method": "Plane-wave PAW DFT in VASP 6.6.1, with the potentials In_d, Ga_d_GW, Zn, O and H, at 450 eV, in a periodic amorphous cell of about 72 metal atoms, made self-consistent at the one k-point (¼, ¼, ¼). Each run begins with a rough one in PBEsol, which in a charged cell gives a BRMIX warning, as it starts from neutral atoms. Every run is a single point at a structure that r²SCAN relaxed in our DFT code, in a cell that a learned potential had quenched. A defect's structure is a minimum from a search about one site. It needn't be the lowest there, nor its charge the stable one. The cell has one defect for about 100 O, and a uniform background cancels any charge. Its O are matched to the perfect film's by the least movement, which also names any vacant site, and a distance from the defect is from the nearest of that site and its H. The O K edge is the absorption of X-rays by one O's 1s electron, in the dipole approximation, as the mean of three polarisations. The cell is made self-consistent, without spin, with a whole 1s electron or half of one taken from that O and from the cell, in the meta-GGA r²SCAN or LAK. With that density held, the empty levels are found at four special k-points. A line's energy is its level, plus the cost in total energy of the whole hole in the same functional, plus one constant for each method, which puts crystalline ZnO's highest peak at 537.6 eV, the median of seven published spectra, which span 1.1 eV. Lines are Gaussians, 1 eV wide at half height, and there are no vibrations or excitations of a second electron. Everything is for 528 to 548 eV. The edge is where the cross-section first reaches 0.25 Mb, the mean energy is weighted by it, and a peak is a maximum that stands out by 3% of the highest. An initial-state shift is the depth of r²SCAN's 1s level with no hole, less the mean in the perfect cell. For that, the levels of the half of the atoms that lie furthest from the defect are aligned with the perfect cell's. The O is the hydroxyl's, or at a vacancy the one within 4 Å whose level the vacancy changes most, up or down. It's compared with the O at the same site of the perfect film. A film's spectrum would be the mean over all its O. The initial-state shifts aren't corrected for the charged defect's periodic images or background. In, Ga and Zn count as bonded to O within 2.65, 2.35 and 2.5 Å, and to H within 2.45, 2.2 and 2.25, and H to O within 1.3.", "film's_making": "The film is modelled by 8 cubic, periodic and stoichiometric cells of 174 atoms, with no surface and no hydrogen of their own. A learned potential cooled each from a melt, at 10 K/ps from 1,900 to 700 K, at no pressure. r²SCAN relaxed the cells to zero pressure, though a cube keeps a shear stress of about 1 GPa, and aged them: it put a vacancy (neutral, and +2) or a proton at each O, or a hydride beside each metal atom, relaxed, undid that and relaxed again, and kept any form that was over 0.04 eV lower with no O–O or metal–metal bond. A wider search can still find lower ones. A sputtered or ALD film isn't made so, and its structure may differ.", "known_errors": "At three sites in r²SCAN with a whole hole, a 3×3×3 mesh in place of the four k-points changed the cross-section by 1% on average, and moved the edge and peaks by at most 0.1 eV, though a faint peak can come or go. No larger cell was tried, and no second code has repeated a spectrum.", "lab_check": "Six measured peaks of crystalline β-Ga₂O₃, In₂O₃ and Mg(OH)₂ were compared with our nearest ones. On the scale that we had fixed beforehand, from the highest peaks of ZnO and MgO, r²SCAN's with a whole hole were 1.0 eV off on average, or 30% of the peaks' spacing, which misses our bar of 15%. That matched different peaks of MgO, so after seeing the spectra we set the scale here on ZnO alone. On it the miss is 0.5 eV (15%) with a whole hole in either functional, which is no fresh test. Half a hole does as well on the oxides, but gives no separate first peak in the hydroxide. The heights weren't checked, and we found no measured spectrum of a film like these or of a defect.", "series": "O K edges: added H atoms in amorphous In–Ga–Zn oxide (In:Ga:Zn = 3:2:1)", "cell": {"name": "cell 5, site 73", "atoms_with_no_defect": "In36 Ga24 Zn12 O102", "side_Å": 12.98, "film's_density_g/cm³": 6.15}, "charge": "+1", "hydrogen_is": "a hydroxyl", "atoms_within_4_Å_of_the_defect_or_described_below,_by_their_numbers_in_this_cell,_xyz_in_Å": "H 174: 0.00 0.00 0.00; O 146: 0.34 0.58 0.71; O 105: -1.62 -1.05 -1.10; Ga 53: 2.25 0.80 0.53; O 167: 1.27 -2.10 -0.57; Zn 62: -2.01 1.01 -1.45; In 35: -0.85 -0.21 2.55; Ga 37: -0.44 -2.52 -1.11; O 93: 2.71 0.73 -1.28; In 1: 0.23 3.16 0.48; O 148: 0.57 -1.73 2.68; O 97: -1.57 2.79 -0.57; In 32: 2.01 -2.43 1.32; O 101: -2.39 1.21 2.14; O 73: 0.96 3.00 -1.47; O 164: 2.15 2.49 1.28; O 117: -2.55 -1.41 2.06; O 133: 3.33 -0.48 1.20; Ga 42: 1.94 1.83 -2.50; O 142: 0.82 0.99 -3.68; O 134: -3.75 0.97 -0.47; Zn 70: -3.82 -0.27 1.07", "O": "atom 146", "is": "a hydroxyl's O", "neighbours_(and_how_many_O_each_metal_has)": "Ga at 1.93 Å (4 O), In at 2.33 Å (6 O), In at 2.60 Å (6 O); H at 0.973 Å", "from_the_defect_Å": 0.97, "in_the_perfect_film": "Ga at 1.86 Å (4 O), In at 2.11 Å (5 O), In at 2.20 Å (6 O)", "moved_from_there_Å": 0.3, "initial-state_shift_in_r²SCAN_eV": 1.47, "of_which_the_change_from_the_perfect_film_eV": 1.51, "absorption_in_the_perfect_film": {"cross-section_in_Mb_at_every_0.5_eV_from_528_eV": {"r²SCAN, whole hole": "0.00 0.00 0.00 0.00 0.00 0.01 0.05 0.15 0.32 0.54 0.85 1.10 1.15 0.98 0.73 0.68 0.78 0.89 0.85 0.70 0.62 0.60 0.53 0.47 0.42 0.38 0.37 0.40 0.42 0.38 0.33 0.34 0.37 0.37 0.32 0.29 0.30 0.33 0.35 0.37 0.39", "r²SCAN, half a hole": "0.00 0.00 0.00 0.00 0.01 0.04 0.10 0.19 0.31 0.49 0.75 0.95 1.05 1.04 0.89 0.82 0.93 1.08 1.10 0.98 0.87 0.79 0.71 0.63 0.54 0.48 0.49 0.53 0.50 0.42 0.39 0.41 0.43 0.41 0.37 0.36 0.37 0.38 0.39 0.40 0.41", "LAK, whole hole": "0.00 0.00 0.00 0.00 0.00 0.02 0.06 0.16 0.33 0.56 0.87 1.12 1.17 0.99 0.73 0.65 0.74 0.84 0.79 0.65 0.59 0.58 0.51 0.46 0.42 0.38 0.35 0.38 0.41 0.38 0.33 0.34 0.37 0.36 0.31 0.28 0.29 0.32 0.34 0.36 0.38"}, "peaks_in_eV_(and_Mb)": {"r²SCAN, whole hole": "533.8 (1.16), 536.6 (0.90), 541.9 (0.42), 544.2 (0.37)", "r²SCAN, half a hole": "534.2 (1.07), 536.8 (1.11), 541.6 (0.53), 544.0 (0.43)", "LAK, whole hole": "533.8 (1.18), 536.6 (0.84), 542.0 (0.41), 544.1 (0.37)"}, "edge_eV": {"r²SCAN, whole hole": 531.82, "r²SCAN, half a hole": 531.77, "LAK, whole hole": 531.79}, "mean_energy_eV": {"r²SCAN, whole hole": 538.24, "r²SCAN, half a hole": 538.46, "LAK, whole hole": 538.18}}, "absorption_with_the_defect": {"cross-section_in_Mb_at_every_0.5_eV_from_528_eV": {"r²SCAN, whole hole": "0.00 0.00 0.00 0.00 0.00 0.00 0.00 0.00 0.00 0.01 0.04 0.13 0.34 0.71 1.16 1.47 1.36 1.15 1.05 1.16 1.20 1.11 0.94 0.76 0.68 0.57 0.43 0.34 0.30 0.29 0.30 0.33 0.34 0.30 0.29 0.33 0.37 0.38 0.36 0.33 0.32", "r²SCAN, half a hole": "0.00 0.00 0.00 0.00 0.00 0.00 0.00 0.00 0.00 0.01 0.05 0.13 0.25 0.44 0.72 0.95 1.00 1.02 1.02 1.04 1.16 1.34 1.39 1.33 1.24 1.00 0.73 0.55 0.44 0.39 0.40 0.42 0.38 0.34 0.36 0.40 0.43 0.44 0.40 0.37 0.37", "LAK, whole hole": "0.00 0.00 0.00 0.00 0.00 0.00 0.00 0.00 0.00 0.01 0.05 0.14 0.35 0.71 1.15 1.47 1.39 1.19 1.08 1.10 1.13 1.07 0.90 0.72 0.64 0.56 0.44 0.34 0.30 0.29 0.29 0.31 0.34 0.32 0.30 0.32 0.36 0.37 0.34 0.32 0.30"}, "peaks_in_eV_(and_Mb)": {"r²SCAN, whole hole": "535.6 (1.48), 537.8 (1.21), 543.8 (0.34), 546.3 (0.38)", "r²SCAN, half a hole": "538.8 (1.40), 546.3 (0.44)", "LAK, whole hole": "535.6 (1.49), 537.9 (1.13), 544.1 (0.34), 546.3 (0.37)"}, "edge_eV": {"r²SCAN, whole hole": 533.83, "r²SCAN, half a hole": 533.98, "LAK, whole hole": 533.82}, "mean_energy_eV": {"r²SCAN, whole hole": 538.99, "r²SCAN, half a hole": 539.67, "LAK, whole hole": 538.96}}, "change_from_the_perfect_film_eV": {"edge": {"r²SCAN, whole hole": 2.01, "r²SCAN, half a hole": 2.22, "LAK, whole hole": 2.02}, "mean energy": {"r²SCAN, whole hole": 0.76, "r²SCAN, half a hole": 1.22, "LAK, whole hole": 0.78}}, "run_times": ["r²SCAN ground state, with core levels and field gradients, in VASP, 2 runs (174 to 175 atoms): 596 to 805 s each on 16 vCPUs (AMD EPYC, Intel Xeon).", "r²SCAN single point with a core hole, and its absorption at that density, in VASP, 2 runs (174 to 175 atoms): 2,482 to 2,632 s each on 16 vCPUs (Intel Xeon).", "r²SCAN single point with half a core hole, and its absorption at that density, in VASP, 2 runs (174 to 175 atoms): 2,034 to 2,448 s each on 16 vCPUs (AMD EPYC, Intel Xeon).", "LAK single point with a core hole, and its absorption at that density, in VASP, 2 runs (174 to 175 atoms): 2,718 to 3,098 s each on 16 vCPUs (AMD EPYC, Intel Xeon).", "LAK ground state, with core levels and field gradients, in VASP, 2 runs (174 to 175 atoms): 898 to 1,084 s each on 16 vCPUs (AMD EPYC)."]}